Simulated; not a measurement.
{"material": "amorphous Si₆₈B₂₀Al₁₂ oxide", "family": "silicate glasses and oxynitrides", "design": {"base": "Si", "second": "B", "second_percent": 20, "third": "Al", "third_percent": 12, "fourth": null, "fourth_percent": 0, "nitrogen": 0}, "nominal_atomic_percent": {"Al": 4.23, "B": 7.04, "O": 64.79, "Si": 23.94}, "method": "One cell of this glass, which learned potentials quenched from the melt and DFT then relaxed. One cell's values scatter about the glass's. Springs kept the hot anions from pairing. So fast a quench leaves more disorder than a real glass has, and the composition may really crystallise or unmix. VASP then calculated the cells in r²SCAN+rVV10 at one k-point, without spin. A cell counts as relaxed if no force is over 0.15 eV/Å. A learned potential proposes how the ions follow a strain or a field, and directions in which it slides are pinned. That can leave one cell's modulus a fifth too high. The moduli are Voigt's averages, an upper bound. Neighbours are counted within 1.32 times the cation's usual distance to its three nearest anions, and their means are over the cations. The mean bond length averages each kind of bond's median. The formation energy is from the elements' crystals and molecules, whose runs had their own cutoff and k-meshes, with no correction. The electrons' responses are plain r²SCAN's. The spectrum is of independent electrons on a finer mesh, with the empty bands raised by HSE06's shift. Tauc's line is fitted where α is 30,000 to 200,000 per cm, and no gap is given where it ends well below the cells' lowest transitions. The index is at 633 nm, from ε∞ in a finite field, with that spectrum's dispersion.", "check_against_measurements": {"summary": "Against measurements on dense films and bulk glasses of oxides and oxynitrides, this method's mean error, and its root-mean-square error in a change, were: density 1% low and 5% (45 cases); Young's modulus 18% low and 21% (29 cases); index 1% high and 3% (34 cases); dielectric constant κ 3% low and 37% (76 cases); Tauc gap 13% low and 23% (31 cases, and 1 with no value). Over amorphous materials of all sorts, they were 1% high and 2% for 50 bond lengths, and 1% high and 13% for 53 coordination numbers. No formation energy or thermal conductivity was compared.", "properties": {"density": {"bar": "met", "least_change_taken_as_resolved": "12%"}, "Young's modulus": {"bar": "missed, with an error in a change of 21% (23% among films), against a bar of 11% and 64% for predicting no change", "least_change_taken_as_resolved": "26%"}, "refractive index": {"bar": "missed, with an error in a change of 4.1% among films, against a bar of 3.5% and 19% for predicting no change", "least_change_taken_as_resolved": "7%"}, "dielectric constant κ": {"bar": "missed, with an error in a change of 37% (45% among films), against a bar of 15% and 90% for predicting no change", "least_change_taken_as_resolved": "57%"}, "Tauc gap": {"bar": "missed, with an error in a change of 23%, against a bar of 9% and 39% for predicting no change", "least_change_taken_as_resolved": "26%"}, "mean bond length": {"bar": "missed, with an error in a change of 2.7% among films, against a bar of 2% and 22% for predicting no change", "least_change_taken_as_resolved": "4%"}, "mean coordination number": {"bar": "missed, with an error in a change of 13% (15% among films), against a bar of 10% and 69% for predicting no change", "least_change_taken_as_resolved": "17%"}}}, "caution": "Some of these results are doubtful; see the notes after them.", "atoms_in_the_cell": {"Al": 4, "B": 6, "O": 63, "Si": 24}, "density_g_per_cm3": 2.225, "youngs_modulus_gpa": 52.739, "mean_coordination": 3.794, "mean_bond_length_angstrom": 1.592, "formation_energy_ev_per_atom": -2.915, "bulk_modulus_gpa": 31.683, "shear_modulus_gpa": 21.569, "failures": [], "structure_from_the_learned_potential": {"cubic_cell_side_angstrom": 11.156, "positions_angstrom": {"Al": [[9.425, 4.917, 1.512], [6.616, 11.14, 9.772], [1.765, 10.338, 6.762], [0.804, 7.532, 5.782]], "B": [[1.611, 7.48, 10.227], [8.327, 1.512, 0.141], [2.81, 7.6, 2.723], [3.191, 3.73, 4.221], [6.006, 2.135, 5.114], [9.099, 2.134, 2.66]], "O": [[9.555, 9.818, 4.173], [10.45, 7.602, 3.063], [5.713, 8.679, 1.346], [9.294, 3.256, 8.517], [3.473, 7.106, 3.818], [8.083, 5.858, 1.995], [6.786, 10.788, 5.454], [9.54, 1.152, 3.471], [3.039, 2.613, 7.625], [9.967, 7.804, 5.678], [4.068, 4.667, 4.718], [5.108, 9.976, 3.553], [5.237, 6.773, 5.758], [2.913, 0.372, 6.327], [5.619, 6.549, 8.292], [0.94, 10.393, 8.28], [1.098, 7.01, 7.391], [5.098, 2.063, 6.121], [10.204, 5.463, 7.878], [2.665, 3.877, 2.969], [9.565, 3.689, 5.884], [8.222, 0.147, 10.898], [10.191, 9.683, 10.172], [1.562, 8.837, 10.294], [4.167, 2.448, 1.305], [2.33, 4.68, 9.0], [1.557, 2.265, 1.056], [0.58, 3.454, 7.296], [9.912, 7.883, 8.275], [8.189, 8.708, 0.437], [8.445, 9.602, 7.01], [5.83, 6.141, 3.309], [4.26, 10.956, 1.315], [0.843, 6.255, 4.609], [7.702, 7.101, 6.859], [6.767, 0.162, 8.071], [6.265, 9.471, 10.038], [10.936, 5.173, 2.276], [7.914, 2.365, 10.367], [9.792, 10.396, 1.615], [1.7, 6.993, 2.226], [2.803, 6.851, 10.412], [4.729, 5.032, 10.154], [7.262, 4.749, 9.409], [7.925, 7.758, 3.875], [2.68, 4.528, 0.474], [5.875, 8.953, 7.088], [5.733, 1.086, 10.73], [5.826, 1.421, 3.938], [3.216, 8.741, 2.122], [7.147, 2.891, 5.242], [1.387, 9.135, 5.642], [8.841, 1.915, 1.335], [2.847, 2.635, 4.951], [0.761, 0.161, 10.807], [9.373, 4.413, 11.03], [6.515, 6.895, 10.739], [7.481, 10.815, 2.871], [8.9, 3.394, 3.184], [1.13, 2.43, 9.562], [0.471, 6.74, 9.918], [3.165, 1.104, 10.464], [7.978, 5.307, 4.585]], "Si": [[4.63, 6.162, 4.4], [6.088, 7.35, 6.99], [4.382, 1.113, 0.383], [9.159, 9.953, 0.2], [3.476, 1.876, 6.255], [9.452, 8.217, 4.135], [3.137, 5.266, 10.28], [7.432, 6.268, 3.384], [8.964, 8.091, 7.015], [4.584, 9.58, 2.062], [10.197, 3.938, 7.364], [8.496, 3.794, 9.833], [1.791, 3.296, 8.365], [1.632, 1.499, 10.773], [0.438, 6.404, 3.059], [6.271, 11.009, 3.953], [0.59, 10.047, 9.814], [6.055, 5.801, 9.653], [9.095, 10.809, 3.011], [11.058, 6.725, 8.403], [6.623, 8.431, 0.034], [8.403, 3.78, 4.777], [2.774, 3.281, 1.483], [6.922, 10.201, 6.95]]}}, "structure_relaxed_by_dft": {"cubic_cell_side_angstrom": 11.144, "positions_angstrom": {"Al": [[9.4, 4.872, 1.538], [6.609, 11.129, 9.773], [1.751, 10.329, 6.739], [0.799, 7.533, 5.773]], "B": [[1.618, 7.481, 10.224], [8.317, 1.502, 0.129], [2.796, 7.59, 2.719], [3.176, 3.729, 4.221], [6.007, 2.13, 5.085], [9.085, 2.137, 2.644]], "O": [[9.555, 9.806, 4.174], [10.429, 7.581, 3.06], [5.703, 8.658, 1.358], [9.302, 3.265, 8.501], [3.461, 7.102, 3.817], [8.081, 5.861, 1.986], [6.79, 10.791, 5.451], [9.519, 1.159, 3.467], [3.062, 2.629, 7.615], [9.954, 7.787, 5.678], [4.062, 4.662, 4.711], [5.104, 9.939, 3.573], [5.228, 6.765, 5.752], [2.913, 0.371, 6.339], [5.606, 6.55, 8.293], [0.932, 10.375, 8.257], [1.105, 7.047, 7.392], [5.102, 2.054, 6.097], [10.223, 5.466, 7.845], [2.64, 3.885, 2.971], [9.567, 3.69, 5.862], [8.209, 0.132, 10.883], [10.178, 9.665, 10.159], [1.561, 8.839, 10.287], [4.153, 2.458, 1.316], [2.331, 4.701, 8.976], [1.547, 2.261, 1.059], [0.595, 3.446, 7.276], [9.887, 7.866, 8.285], [8.18, 8.687, 0.447], [8.438, 9.589, 7.003], [5.816, 6.131, 3.301], [4.278, 10.956, 1.349], [0.835, 6.245, 4.613], [7.69, 7.084, 6.855], [6.756, 0.166, 8.073], [6.256, 9.462, 10.04], [10.918, 5.144, 2.284], [7.921, 2.344, 10.326], [9.788, 10.387, 1.613], [1.686, 6.977, 2.223], [2.815, 6.855, 10.41], [4.723, 5.011, 10.143], [7.255, 4.74, 9.392], [7.904, 7.763, 3.872], [2.663, 4.525, 0.468], [5.872, 8.948, 7.075], [5.74, 1.089, 10.745], [5.819, 1.408, 3.912], [3.203, 8.734, 2.119], [7.151, 2.886, 5.201], [1.368, 9.138, 5.609], [8.807, 1.913, 1.328], [2.84, 2.63, 4.949], [0.745, 0.173, 10.781], [9.355, 4.394, 11.032], [6.501, 6.878, 10.734], [7.475, 10.786, 2.868], [8.903, 3.411, 3.153], [1.159, 2.441, 9.55], [0.478, 6.734, 9.916], [3.168, 1.085, 10.474], [7.973, 5.314, 4.572]], "Si": [[4.618, 6.158, 4.395], [6.076, 7.341, 6.985], [4.385, 1.116, 0.407], [9.151, 9.932, 0.203], [3.481, 1.874, 6.248], [9.438, 8.204, 4.135], [3.133, 5.266, 10.269], [7.418, 6.272, 3.369], [8.952, 8.074, 7.013], [4.576, 9.563, 2.076], [10.202, 3.938, 7.341], [8.492, 3.787, 9.817], [1.807, 3.307, 8.348], [1.634, 1.498, 10.763], [0.429, 6.381, 3.059], [6.263, 10.985, 3.95], [0.585, 10.04, 9.795], [6.046, 5.786, 9.645], [9.089, 10.795, 3.013], [11.057, 6.729, 8.401], [6.613, 8.413, 0.044], [8.402, 3.788, 4.757], [2.755, 3.288, 1.489], [6.919, 10.199, 6.946]]}}, "notes_on_the_results": {"known_limit": "Over the 6 cells of amorphous Si₆₈B₂₀Al₁₂ oxide, 3 of the 42 B atoms have only two neighbours. The learned potential's fast quench often leaves such atoms, so boron's coordination here, and the properties that depend on it, needn't be a real glass's."}, "run_times": ["melt and quench on the learned potential PET-MAD-S 1.6 (with VASP's single points, to correct its pressure), 6 runs (97 to 102 atoms): 2,914 to 9,785 s each on 4 vCPUs (AMD EPYC, Intel Xeon).", "r²SCAN+rVV10 relaxation in VASP, 6 runs (97 to 102 atoms): 234 to 694 s each on 16 vCPUs (AMD EPYC, Intel Xeon).", "r²SCAN response to a field in VASP, 4 runs (97 to 102 atoms): 774 to 1,760 s each on 16 vCPUs (AMD EPYC, Intel Xeon).", "r²SCAN+rVV10 force constants in VASP, 4 runs (97 to 102 atoms): 660 to 784 s each on 16 vCPUs (AMD EPYC, Intel Xeon).", "r²SCAN+rVV10 elastic constants in VASP, 6 runs (97 to 102 atoms): 693 to 1,325 s each on 16 vCPUs (AMD EPYC, Intel Xeon).", "HSE06 levels in VASP, 4 runs (97 to 102 atoms): 106 to 163 s each on 16 vCPUs (AMD EPYC, Intel Xeon).", "r²SCAN optical spectrum in VASP, 4 runs (97 to 102 atoms): 381 to 656 s each on 16 vCPUs (AMD EPYC, Intel Xeon).", "r²SCAN response to a field in VASP (again, by damped steps, as the Born charges had missed their sum rule), 3 runs (97 to 102 atoms): 944 to 2,067 s each on 16 vCPUs (AMD EPYC, Intel Xeon)."]}